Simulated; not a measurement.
{"formula": "MnVF4", "space_group": "Cmmm", "property": "relaxed structure and formation energy", "method": {"name": "r²SCAN+U (U = 1.7 eV on Mn and 1 eV on V)", "program": "dft", "known_error": "On oxides and halides with a U in our tests, it missed measured formation enthalpies by 0.03 eV per atom and volumes by 1% on average. Its competing phases and elements may have used any of our builds. Put on one zero, their energies agreed within 0.13 meV per atom in nine of ten, but about one magnetic run in fifty ended in another state."}, "notes": ["A learned potential took the relaxation's first steps, and DFT finished it. No distortion of lower symmetry was looked for, except any that an order of spins or orbitals brings, so the crystal may be unstable against one.", "The hull is built from a list of measured and predicted phases of these elements, in the same method. Most of those were relaxed by a learned potential and then loosely by DFT, which in a few left the potential's cell as it was.", "The energies of the metals with a U, and of O₂, F₂ and Cl₂, each have a shift that is fitted to measured formation enthalpies.", "In our tests on fluorides of Cr and Co, the method favoured the metal's higher valence by about 0.2 eV per metal atom, which bears on the energy above the hull.", "A label such as F1 counts that element's sites, in the structure's order.", "The formation energy is relative to Mn's fitted energy, V's fitted energy and F₂'s fitted energy.", "Our list of phases has no other structure of this formula, so none was compared.", "In our tests on five chlorides and bromides, the gap in r²SCAN with a U was up to 1.5 eV too narrow. We have tested no fluoride, whose gap may be several eV too narrow.", "r²SCAN+U can choose the wrong magnetic order, or give one to a crystal that really has none."], "values": {"formation_energy_eV_per_atom": -2.973, "energy_above_hull_meV_per_atom": 3, "band_gap_eV": 1.95, "gap_is_direct": false, "least_direct_gap_eV": 2.21, "density_g_per_cm3": 3.91, "volume_Å3_per_atom": 12.87, "magnetic_order": "ferrimagnetic", "kind_of_order_is_decided_in_this_method": true, "net_moment_μB_per_formula_unit": 2.0, "dimensions_of_bonding": 3, "is_polar": false, "nearest_neighbours_Å": {"V–F": 2.08, "Mn–F": 2.11}, "neighbours": {"Mn": "6 F (2 at 2.11 and 4 at 2.13 Å) [MnF₆ octahedron, angles 79 to 101°]", "V": "6 F (2 at 2.08 and 4 at 2.10 Å) [VF₆ octahedron, angles 77 to 103°]", "F1": "2 V at 2.10 Å and 1 Mn at 2.11 Å", "F2": "1 V at 2.08 Å and 2 Mn at 2.13 Å"}, "shortest_distances_of_other_pairs_Å": {"Mn–Mn": 3.29, "V–V": 3.29, "Mn–V": 3.8}, "lowest_mixture_of_other_formulas": [{"formula": "MnF2", "space_group": "P4_2/mnm", "share_of_atoms": 0.5, "formation_energy_eV_per_atom": -2.953, "structure_is_from": "the Materials Project"}, {"formula": "VF2", "space_group": "P4_2/mnm", "share_of_atoms": 0.5, "formation_energy_eV_per_atom": -2.998, "structure_is_from": "the Materials Project"}], "energy_above_that_mixture_meV_per_atom": 3}, "structure": {"cell": {"a": 6.849, "b": 6.861, "c": 3.286}, "sites": [["Mn", "2a", 0, 0, 0], ["V", "2c", 0.5, 0, 0.5], ["F", "4g", 0.3085, 0, 0], ["F", "4j", 0, 0.1967, 0.5]], "relaxed_in": "r²SCAN+U (U = 1.7 eV on Mn and 1 eV on V)", "before_relaxation": {"source": "a calculated one from the Alexandria database", "space_group": "Cmmm", "cell": {"a": 6.97, "b": 6.98, "c": 3.334}, "sites": [["Mn", "2a", 0, 0, 0], ["V", "2c", 0.5, 0, 0.5], ["F", "4g", 0.3075, 0, 0], ["F", "4j", 0, 0.1957, 0.5]]}}, "notes_on_the_results": {"notes": ["Through its 6 F, Mn shares edges with 2 Mn, and corners with 8 V. Through its 6 F, V shares edges with 2 V, and corners with 8 Mn.", "The relaxed crystal is itself among the listed phases, one from Alexandria.", "Occupations of the d shells' natural orbitals, out of 1 for each spin, with U = 1.7 eV on Mn and 1 eV on V: Mn, majority 1.00 × 3, 0.99 × 2 and minority 0.07 × 2, 0.02 × 3; V, majority 1.00, 0.99 × 2, 0.11, 0.10 and minority 0.10, 0.09, 0.04, 0.03 × 2.", "The band gap runs from the top of the valence bands at a point near k = (0.56, 0, 0) in the minority spin to the bottom of the conduction bands at Γ in the other. The least direct gap within one spin lies at Γ. Here k is in the reciprocal axes of the conventional cell."]}, "run_times": {"relaxation_and_ground_state": ["The learned potential PET-OMat, first guess at the structure, which DFT may not use (6 atoms): 9 s on 4 vCPUs (AMD EPYC).", "r²SCAN+U single point, 13 runs (spin-polarised): from 7 s (6 atoms, 128 k-points, light settings) to 21 s (24 atoms, 32 k-points, light settings) on 4 vCPUs (AMD EPYC), summing to 2.7 min.", "r²SCAN+U relaxation (6 atoms, 128 k-points, spin-polarised, 6 steps): 24 s on 4 vCPUs (AMD EPYC).", "r²SCAN+U single point with band energies, 2 runs (6 atoms, 512 k-points, spin-polarised): 14 s (bands at 12 k-points) and 23 s (bands at 142 k-points) on 4 vCPUs (AMD EPYC).", "Together these used 15 vCPU-minutes."]}}